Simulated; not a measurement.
{"formula": "Zr2Ni3P3", "space_group": "Pnma", "property": "phonon-limited electrical resistivity", "method": {"name": "Harmonic phonons and their coupling to the electrons by linear response in PBEsol, without spin–orbit coupling, and then the Boltzmann equation, whose result our own script scales to the converged plasma energy", "program": "dft", "known_error": "In our tests on 16 compounds, which were without spin–orbit coupling, it gave 0.45 to 1.6 times the measured resistivities, and typically 0.75 times."}, "notes": ["The mesh of phonons stands for a supercell 12 Å wide. The electrons' smearing of 0.4 eV, with which the phonons were calculated, can hide a weak charge-density wave. For the sums over the Fermi surface, the phonons and their coupling were interpolated onto a much denser mesh.", "The resistivity that is given without an axis is the inverse of the conductivity's mean over directions, the mean free path is a mean too, and the plasma energy a root mean square.", "In our tests on 19 superconductors, which were without spin–orbit coupling, λ in PBEsol missed the value inferred from experiment by a factor of 1.4 on average.", "It's in PBEsol since the DFT code's linear response in r²SCAN, as we've set it up, could have outlasted the time that we give a run."], "caution": "Some of these results are doubtful; see the notes after them.", "structure": {"cell": {"a": 12.276, "b": 3.625, "c": 10.001}, "sites": [["Zr", "4c", 0.0041, 0.25, 0.1631], ["Zr", "4c", 0.2908, 0.25, 0.0736], ["Ni", "4c", 0.0169, 0.25, 0.596], ["Ni", "4c", 0.2822, 0.25, 0.3652], ["Ni", "4c", 0.3351, 0.25, 0.7758], ["P", "4c", 0.101, 0.25, 0.3975], ["P", "4c", 0.1464, 0.25, 0.7631], ["P", "4c", 0.3712, 0.25, 0.5553]], "relaxed_in": "r²SCAN", "starting_structure": "a calculated one from the Materials Project"}, "values": {"resistivity_300K_microohm_cm": 78, "resistivity_by_axis_300K_microohm_cm": {"a": 90, "b": 62, "c": 89}, "resistivity_rise_300K_percent_per_K": 0.39, "resistivity_77K_microohm_cm": 9.3, "resistivity_of_8nm_wire_along_best_of_three_axes_300K_microohm_cm": 84, "current_weighted_mean_free_path_300K_nm": 3.6, "drude_lifetime_300K_fs": 12, "electronic_thermal_conductivity_by_wiedemann_franz_300K_W_per_m_K": 9.4, "plasma_energy_eV": 2.3, "plasma_energy_by_axis_eV": {"a": 2.0, "b": 2.6, "c": 2.2}, "root_mean_square_fermi_speed_1e6_m_per_s": 0.23, "states_of_both_spins_at_fermi_level_per_eV_per_atom": 0.51, "electron_phonon_coupling_lambda": 0.35, "transport_electron_phonon_coupling": 0.36, "phonon_energy_below_which_half_of_the_transport_coupling_lies_meV": 20, "phonon_energy_below_which_half_of_the_resistivity_at_77K_lies_meV": 18}, "ground_state": {"method": "r²SCAN", "program": "dft", "energy_above_hull_meV_per_atom": 0, "magnetic_order": "none"}, "notes_on_the_results": {"notes": ["The values aren't for the structure given, but for the one to which it relaxes again in PBEsol, where its volume is 2.0% smaller.", "The density of states is averaged over much less than 0.1 eV, and a mean over that range differs from it.", "In μΩ cm, the resistivity is 1207 times the transport coupling, λ_tr, over the square of the plasma energy in eV, times 0.92 for how fully 300 K excites the phonons, and times 1.02 for the rest: the current favours the states that scatter least, and the bands change within kT of the Fermi level. The rise with temperature and the value at 77 K are by Ziman's formula, which at 77 K lay 10 to 80% above the full Boltzmann equation in our tests.", "The wire is a square one along b, the best of three directions at right angles, whose walls scatter every electron diffusely. Wires in other directions may differ: in our two tests on cubic metals, they gave up to 7% more in NiAl, and about twice as much in ReO₃.", "The mean free path isn't scaled to the converged plasma energy, and its convergence with the mesh for the Fermi surface wasn't checked. With an eighth of the points on the mesh for the Fermi surface, the resistivity comes out within 1%, and the wire's differs by 1%. The full mesh's density of states is within 3% of the converged one. The phonons' own mesh wasn't refined. At q = (0, 0, 0.5), q = (0, 0.5, 0.5), q = (0.5, 0, 0), q = (0.5, 0, 0.5), q = (0.5, 0.5, 0) and q = (0.5, 0.5, 0.5) in the reciprocal axes of the cell that is given, where a distortion would double the primitive cell, the phonons are merely interpolated, so an instability there could be missed."]}, "run_times": {"this_property": ["PBEsol single point (32 atoms, 24 k-points): 31 s on 4 vCPUs (Intel Xeon).", "PBEsol single point (32 atoms, 216 k-points): 35 s on 16 vCPUs (Intel Xeon).", "PBEsol relaxation (32 atoms, 80 k-points, 6 steps): 49 s on 16 vCPUs (Intel Xeon).", "PBEsol DFPT electron–phonon coupling with its ground state, Boltzmann resistivity and Eliashberg equations (32 atoms, 108 k-points, 4-point q-mesh, 2,048-point fine k- and q-mesh): 2.5 h on 60 vCPUs (Intel Xeon).", "Together these used 152 vCPU-hours."]}}